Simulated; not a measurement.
{"material": "amorphous SiO₂/largely crystalline HfO₂ with an oxide layer of 75% Ge and 25% Y", "family": "dipole layers between amorphous silica and largely crystalline hafnia", "design": {"dopant": "Ge", "codopant": "Y", "share": 25}, "added_cations_1e14_per_cm2": {"Ge": 5.44, "Y": 1.81}, "method": "Learned potentials made this structure. NEP89 quenched the two films, and PET-MAD relaxed them, and then, with every mass set to 25 u, melted the middle of the stack at 5000 K, held it at 3200 K for 4.5 ps, cooled it to 1400 K in 9 ps and then to 100 K, and relaxed it. r²SCAN at 500 eV (PAW, Γ point, dipole correction) then relaxed it for up to 12 steps, towards 0.12 eV/Å. Atoms tagged 0 stayed where the potentials put them, and those tagged 2 moved as one body. The undoped stacks' and crystalline oxides' values were calculated beforehand in the DFT code, with the same PAW files. A threshold shift is the vacuum step of a blank, which is the same stack with a layer of HfO₂, less this stack's.", "check_against_measurements": "This method missed its check: for six elements, differences between mean shifts were 0.32 V off, where 0.25 was allowed and predicting no change gives 0.44. That supports a large change's direction, and not its size. The other quantities are unchecked. No measured shift was compared for Ge. Measured with Y alone, in other stacks: −0.14 V for 0.1 nm of its oxide, and −0.22 V for 0.7 nm (Zheng et al., IEEE Transactions on Electron Devices, 2022).", "limits": "There is no silicon channel, gate metal or fixed charge, and the layer was put at the interface by hand. The potentials have no explicit long-range electrostatics. PET-MAD's energies favour large dipoles more than r²SCAN's do, so it probably exaggerates differences between layers. The slab's free faces can set its gap. The melt's height is fixed by an assumed volume for each oxide, which the added thickness mostly repeats.", "note": "This is one small glass. Its step scatters from glass to glass by 0.6 to 1.2 V, depending on the layer, so only the mean of many is a prediction. A state's shares are as the DFT code divides it among the atoms, and another division would give other shares.", "zero_of_the_shifts": "The blank only adds HfO₂ to HfO₂, which should shift nothing, yet its vacuum step lies 0.26 ± 0.05 V from that of the stack with no layer, for an unknown cause. So the zero of these shifts is unsure by about that much, and those from the blank were mostly more negative than the measured ones. This layer's mean shift is negative from the blank and positive from the stack with no layer, so the calculation doesn't show which way it moves a threshold.", "threshold_shift_of_all_cells_V": {"mean": -0.084, "standard_error": 0.071, "cells": 126, "mean_from_the_stack_with_no_layer": 0.177}, "r2SCAN": {"vacuum_step_hafnia_less_silica_eV": -0.055, "slab_gap_eV": 3.881, "highest_filled_state_shares": {"O": 0.95, "Si": 0.0, "Hf": 0.05, "Ge": 0.0, "Y": 0.0}, "lowest_empty_state_shares": {"O": 0.61, "Si": 0.14, "Hf": 0.07, "Ge": 0.14, "Y": 0.04}, "threshold_shift_V": -1.211, "largest_force_left_eV_per_angstrom": 0.058, "dopants": {"Ge": {"effective_coordination_number": 4.08, "oxygen_bond_angstrom": 1.766, "share_of_its_oxygens_on_Si": 0.3, "share_of_its_oxygens_on_Hf": 0.57}, "Y": {"effective_coordination_number": 4.67, "oxygen_bond_angstrom": 2.217, "share_of_its_oxygens_on_Si": 0.56, "share_of_its_oxygens_on_Hf": 0.56}}, "Si_O_Si_bridges": 40, "oxygens_on_one_Si": 16, "O_O_bonds": 0}, "structure_from_the_learned_potentials": {"cell_angstrom": [10.5, 10.5, 29.0], "elements": "O O Si O O O O O O Si Si O Si Si Si O O O Si O O O Si O O O Si Si O O Si O O O Si O Si O O Si O O O O O Si O Si O Si Si O O Si Si Si O O O O O Si O O O O Si Si O O O O Hf O O Hf Hf O O Hf O O O Hf O O O O O O O O O Hf O O O Hf Hf O O Hf O Hf O O Hf O Hf O Hf O O O Hf O Hf Hf O O O O O Hf Hf O Hf Hf Hf Hf O O O O O O Hf O O O O Hf O O O O Ge O O O O O O Y Ge Ge O O Ge Ge O O O O Y O Ge", "tags": "01111011100000101111101111100001011011100010001001100011011011101101010121122121111122211211222211222111122221212111122222112112111111221122222211111111111111111111111", "positions_angstrom": [[4.499, 5.243, 8.024], [2.053, 2.662, 9.737], [4.974, 6.971, 16.605], [10.408, 2.88, 14.73], [1.435, 7.465, 9.99], [5.368, 9.921, 7.854], [8.566, 9.751, 11.68], [9.945, 1.549, 11.991], [6.091, 6.988, 15.382], [0.792, 3.009, 8.674], [7.914, 2.068, 6.4], [8.447, 5.785, 8.533], [2.76, 0.124, 5.66], [0.438, 2.083, 5.889], [7.952, 6.243, 9.978], [2.792, 8.955, 5.246], [1.48, 5.035, 10.563], [0.77, 9.955, 11.602], [10.491, 4.397, 14.054], [7.14, 7.913, 13.066], [10.338, 4.045, 12.443], [0.823, 3.657, 5.505], [2.956, 8.02, 10.355], [6.041, 1.124, 9.846], [5.981, 9.549, 11.417], [6.543, 1.439, 12.432], [2.605, 3.916, 10.664], [3.788, 9.513, 8.047], [1.086, 4.467, 7.955], [6.609, 2.054, 5.395], [2.963, 7.455, 6.077], [6.447, 5.524, 10.027], [4.731, 3.863, 5.77], [2.741, 3.328, 12.206], [4.87, 5.576, 9.582], [4.02, 1.155, 5.241], [0.563, 6.352, 10.847], [9.938, 10.103, 13.884], [7.559, 7.745, 10.396], [8.201, 5.135, 7.076], [9.337, 1.757, 5.647], [6.716, 5.608, 6.507], [5.569, 3.931, 12.442], [8.079, 3.522, 7.104], [2.84, 0.066, 7.279], [6.01, 0.874, 8.269], [4.082, 4.354, 10.292], [5.057, 2.26, 5.927], [9.622, 5.495, 6.306], [9.584, 3.031, 11.393], [5.629, 0.623, 11.347], [3.342, 8.028, 7.554], [1.396, 0.926, 5.199], [5.08, 5.308, 6.494], [6.889, 3.017, 12.611], [6.535, 8.29, 14.515], [7.493, 1.018, 7.59], [2.063, 0.809, 14.269], [4.078, 3.553, 14.788], [1.676, 6.366, 6.094], [4.144, 6.955, 9.997], [7.332, 8.726, 11.651], [10.065, 3.068, 9.799], [4.261, 6.503, 5.696], [3.323, 9.429, 9.613], [5.865, 2.275, 19.903], [0.707, 5.04, 6.443], [9.906, 10.393, 12.292], [0.707, 1.94, 7.471], [3.651, 5.853, 12.909], [5.08, 1.998, 7.54], [3.037, 8.271, 11.964], [9.073, 4.697, 22.262], [5.622, 9.926, 20.195], [4.275, 0.644, 16.409], [3.821, 2.11, 23.367], [7.321, 2.111, 23.369], [6.413, 10.424, 17.943], [5.57, 6.059, 23.742], [1.638, 6.442, 16.169], [4.678, 8.568, 16.919], [3.547, 1.019, 18.89], [8.06, 4.232, 16.753], [9.661, 9.36, 15.691], [0.317, 8.833, 21.986], [9.074, 3.254, 23.791], [3.821, 8.832, 21.983], [1.255, 9.996, 19.348], [6.076, 2.367, 16.278], [3.825, 6.111, 21.784], [0.13, 5.137, 17.082], [0.748, 6.727, 12.411], [7.316, 8.831, 21.984], [9.066, 9.945, 22.269], [7.319, 6.112, 21.784], [9.067, 0.811, 23.741], [2.326, 4.541, 20.18], [8.998, 8.261, 19.005], [5.569, 9.949, 22.272], [7.326, 3.582, 21.975], [2.07, 3.252, 23.785], [10.38, 0.907, 18.595], [3.323, 8.071, 19.311], [4.024, 2.719, 16.578], [0.289, 7.388, 19.19], [0.322, 6.113, 21.782], [5.574, 4.699, 22.26], [5.57, 0.814, 23.748], [0.318, 7.356, 23.372], [8.606, 1.74, 18.692], [3.82, 7.357, 23.372], [2.132, 7.834, 14.537], [9.065, 8.5, 23.796], [5.467, 4.946, 20.166], [0.509, 4.682, 19.058], [0.621, 2.733, 18.889], [7.226, 5.724, 19.36], [0.32, 2.109, 23.366], [2.069, 6.057, 23.738], [3.824, 3.581, 21.973], [2.07, 0.81, 23.739], [0.317, 0.862, 21.782], [9.283, 9.624, 17.643], [7.212, 0.83, 19.684], [7.316, 7.356, 23.373], [9.092, 4.958, 19.88], [3.755, 5.891, 19.397], [2.069, 9.944, 22.267], [6.342, 0.288, 16.021], [4.51, 9.814, 18.617], [1.841, 8.513, 16.957], [8.292, 6.614, 17.658], [8.921, 9.998, 20.112], [4.11, 0.846, 11.696], [3.827, 0.862, 21.784], [2.069, 8.5, 23.794], [4.0, 2.61, 19.926], [8.153, 1.169, 15.699], [7.317, 0.862, 21.785], [0.322, 3.582, 21.971], [5.566, 8.503, 23.801], [2.073, 4.696, 22.26], [9.07, 6.059, 23.74], [5.572, 3.256, 23.787], [4.006, 3.775, 18.286], [7.543, 3.304, 14.041], [1.648, 8.412, 18.719], [7.998, 3.374, 11.452], [7.647, 9.103, 15.426], [2.082, 2.64, 16.469], [0.33, 0.584, 16.49], [5.395, 9.481, 14.516], [7.288, 7.591, 19.677], [2.114, 1.034, 12.003], [9.111, 5.725, 16.342], [7.696, 2.882, 15.722], [3.656, 6.27, 16.039], [1.348, 5.158, 14.542], [2.35, 7.031, 13.033], [4.022, 4.181, 13.214], [9.458, 6.093, 10.691], [9.229, 5.269, 14.611], [10.112, 7.405, 15.879], [5.39, 6.267, 18.022], [3.222, 9.568, 15.304], [2.154, 5.938, 18.151], [1.071, 1.766, 15.401]]}, "structure_after_r2SCAN": {"cell_angstrom": [10.5, 10.5, 29.0], "elements": "O O Si O O O O O O Si Si O Si Si Si O O O Si O O O Si O O O Si Si O O Si O O O Si O Si O O Si O O O O O Si O Si O Si Si O O Si Si Si O O O O O Si O O O O Si Si O O O O Hf O O Hf Hf O O Hf O O O Hf O O O O O O O O O Hf O O O Hf Hf O O Hf O Hf O O Hf O Hf O Hf O O O Hf O Hf Hf O O O O O Hf Hf O Hf Hf Hf Hf O O O O O O Hf O O O O Hf O O O O Ge O O O O O O Y Ge Ge O O Ge Ge O O O O Y O Ge", "tags": "01111011100000101111101111100001011011100010001001100011011011101101010121122121111122211211222211222111122221212111122222112112111111221122222211111111111111111111111", "positions_angstrom": [[4.499, 5.243, 8.024], [2.07, 2.653, 9.704], [5.132, 6.843, 16.502], [10.563, 2.773, 14.667], [1.433, 7.427, 9.97], [5.368, 9.921, 7.854], [8.616, 9.723, 11.593], [10.002, 1.476, 11.946], [6.249, 6.852, 15.277], [0.792, 3.009, 8.674], [7.914, 2.068, 6.4], [8.447, 5.785, 8.533], [2.76, 0.124, 5.66], [0.438, 2.083, 5.889], [7.964, 6.219, 9.978], [2.792, 8.955, 5.246], [1.502, 5.002, 10.55], [0.829, 9.913, 11.48], [10.62, 4.291, 13.996], [7.259, 7.821, 12.958], [10.409, 3.959, 12.393], [0.823, 3.657, 5.505], [2.948, 7.993, 10.348], [6.055, 1.118, 9.843], [6.029, 9.503, 11.372], [6.588, 1.364, 12.434], [2.629, 3.883, 10.654], [3.788, 9.513, 8.047], [1.086, 4.467, 7.955], [6.609, 2.054, 5.395], [2.963, 7.455, 6.077], [6.454, 5.516, 10.036], [4.731, 3.863, 5.77], [2.789, 3.273, 12.182], [4.877, 5.564, 9.586], [4.02, 1.155, 5.241], [0.572, 6.313, 10.837], [10.042, 9.975, 13.784], [7.6, 7.746, 10.294], [8.201, 5.135, 7.076], [9.337, 1.757, 5.647], [6.716, 5.608, 6.507], [5.638, 3.861, 12.42], [8.079, 3.522, 7.104], [2.84, 0.066, 7.279], [6.01, 0.874, 8.269], [4.105, 4.327, 10.28], [5.057, 2.26, 5.927], [9.622, 5.495, 6.306], [9.621, 2.954, 11.373], [5.672, 0.575, 11.338], [3.342, 8.028, 7.554], [1.396, 0.926, 5.199], [5.08, 5.308, 6.494], [6.951, 2.941, 12.599], [6.689, 8.167, 14.431], [7.493, 1.018, 7.59], [2.18, 0.695, 14.214], [4.181, 3.44, 14.735], [1.676, 6.366, 6.094], [4.147, 6.943, 9.979], [7.391, 8.692, 11.577], [10.068, 3.038, 9.775], [4.261, 6.503, 5.696], [3.318, 9.408, 9.609], [6.034, 2.123, 19.848], [0.707, 5.04, 6.443], [9.975, 10.316, 12.209], [0.707, 1.94, 7.471], [3.723, 5.783, 12.842], [5.08, 1.998, 7.54], [3.041, 8.201, 11.959], [9.27, 4.54, 22.175], [5.797, 9.768, 20.108], [4.428, 0.52, 16.283], [4.019, 1.953, 23.28], [7.519, 1.954, 23.282], [6.563, 10.297, 17.852], [5.768, 5.902, 23.655], [1.782, 6.321, 16.124], [4.851, 8.439, 16.828], [3.755, 0.886, 18.773], [8.222, 4.1, 16.697], [9.827, 9.23, 15.61], [0.515, 8.676, 21.899], [9.272, 3.097, 23.704], [4.019, 8.675, 21.896], [1.453, 9.851, 19.276], [6.224, 2.236, 16.199], [4.023, 5.954, 21.696], [0.285, 5.004, 17.021], [0.765, 6.673, 12.398], [7.513, 8.674, 21.897], [9.263, 9.788, 22.182], [7.517, 5.955, 21.696], [9.264, 0.654, 23.654], [2.522, 4.363, 20.091], [9.17, 8.115, 18.911], [5.766, 9.792, 22.185], [7.523, 3.425, 21.888], [2.268, 3.095, 23.698], [10.518, 0.746, 18.551], [3.505, 7.899, 19.234], [4.178, 2.581, 16.52], [0.464, 7.235, 19.105], [0.519, 5.956, 21.695], [5.771, 4.542, 22.173], [5.768, 0.657, 23.661], [0.516, 7.199, 23.285], [8.748, 1.583, 18.575], [4.017, 7.2, 23.285], [2.199, 7.738, 14.5], [9.263, 8.343, 23.709], [5.669, 4.8, 20.074], [0.692, 4.534, 18.992], [0.748, 2.585, 18.814], [7.414, 5.582, 19.293], [0.517, 1.952, 23.279], [2.267, 5.9, 23.651], [4.021, 3.424, 21.886], [2.267, 0.653, 23.652], [0.515, 0.705, 21.695], [9.426, 9.478, 17.547], [7.372, 0.681, 19.6], [7.514, 7.199, 23.286], [9.274, 4.812, 19.797], [3.952, 5.714, 19.305], [2.267, 9.787, 22.18], [6.491, 0.157, 15.934], [4.68, 9.656, 18.543], [2.009, 8.368, 16.9], [8.45, 6.486, 17.589], [9.124, 9.875, 20.007], [4.154, 0.784, 11.684], [4.025, 0.705, 21.698], [2.267, 8.342, 23.708], [4.171, 2.454, 19.86], [8.305, 1.04, 15.619], [7.514, 0.705, 21.698], [0.519, 3.425, 21.884], [5.764, 8.346, 23.714], [2.271, 4.539, 22.173], [9.267, 5.902, 23.653], [5.77, 3.099, 23.7], [4.199, 3.633, 18.217], [7.657, 3.209, 14.002], [1.831, 8.261, 18.661], [8.04, 3.29, 11.423], [7.807, 8.966, 15.335], [2.231, 2.524, 16.424], [0.488, 0.445, 16.425], [5.539, 9.341, 14.427], [7.472, 7.455, 19.602], [2.157, 0.977, 11.983], [9.267, 5.595, 16.285], [7.852, 2.751, 15.673], [3.803, 6.175, 15.919], [1.488, 5.062, 14.437], [2.385, 6.914, 13.008], [4.086, 4.115, 13.185], [9.463, 6.052, 10.695], [9.363, 5.157, 14.556], [10.259, 7.27, 15.819], [5.552, 6.124, 17.909], [3.375, 9.439, 15.215], [2.336, 5.779, 18.069], [1.214, 1.654, 15.362]]}, "run_times": ["melt and quench of 2 cells with the learned potential PET-MAD, 64 runs (167 atoms): 2,322 to 6,673 s each on 4 vCPUs (AMD EPYC, Intel Xeon).", "r²SCAN relaxation, 127 runs (167 atoms): 107 to 737 s each on 16 vCPUs (AMD EPYC, Intel Xeon).", "HSE06 single point, 4 runs (167 atoms): 471 to 529 s each on 16 vCPUs (AMD EPYC)."]}